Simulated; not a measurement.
{"formula": "Zn2SnO4", "space_group": "P4_122", "property": "a dopant's or impurity's charge states, levels and formation energy", "of": {"defect": "interstitial As"}, "series": ["Guests between the atoms in Zn2SnO4 (P4_122)", "As between the atoms in different crystals"], "results": {"r²SCAN": {"method": {"name": "r²SCAN supercell at one k-point, searched from several starting structures in PBEsol, corrected for its size, and set against HSE06's band edges, with the energies of the states that are stable or nearly so from a larger supercell of 280 atoms", "program": "VASP 6.6.1 for the supercells and the alignment of the band edges, and our DFT code for the host's permittivities, gap in HSE06 and competing phases, with our own scripts for the search, the relaxations and the size correction", "known_error": "As it's run here, against 10 measured levels of interstitials (all in Si or Ge), this method was 0.08 eV off on average, or 7% of the gap (18% at worst), where guessing mid-gap is 27% off. Any that it didn't find in the gap (2) count as at its edge. That passed our mark. The tests of the method as it's run here weren't blind: the calculation, and our rules for which values count, were refined after results on those cases had been seen, though nothing was fitted to them. Formation energies were checked only for 8 interstitial 3d metals in Si, and were 0.43 eV (16%) from measured ones on average, and mostly too low.", "formation_energies": "They are VASP's, all lowered by 0.23 eV, which is our DFT code's difference from it on single points at a charge of +3, each with its own elements. That is because VASP's PAW files here are lighter."}, "values": {"host_band_gap_in_HSE06_eV": 3.27, "stable_charges": [5, 3, 1, 0], "transition_levels": [{"charges": "+5/+3", "above_valence_band_eV": 1.59, "below_conduction_band_eV": 1.68}, {"charges": "+3/+1", "above_valence_band_eV": 2.77, "below_conduction_band_eV": 0.5}, {"charges": "+1/0", "rests_on": "a hydrogen-like model with r²SCAN's band mass", "above_valence_band_eV": 3.24, "below_conduction_band_eV": 0.03, "kind": "shallow donor"}], "formation_energy_with_fermi_level_at_valence_band_top_eV": {"+5": -6.62, "+4": -4.68, "+3": -3.45, "+1": 2.09, "0": 5.33}, "formation_energy_with_fermi_level_in_mid_gap_eV": 1.46, "growth_for_these_energies": {"favours_the_defect": "most", "chemical_potentials_from_elements_at_0_K_eV": {"As": 0.0}, "in_equilibrium_with": ["elemental As"]}, "capture_of_a_carrier": {"charge_before": 4, "captures": "hole", "zero_phonon_line_eV": 1.94, "relaxation_energy_eV": 1.46, "mean_phonon_energy_meV": 56, "huang_rhys_factor": 26.0, "classical_barrier_to_nonradiative_capture_eV": 0.04, "emission_peak_if_radiative_eV": null, "emission_width_at_300_K_eV": null}}, "bader_charges": {"method": "Bader's partition of r²SCAN's density in our DFT code, on VASP's structures and spins, in units of e. They are usually much smaller than formal charges.", "by_the_cell's_charge": {"+5": {"guest": 2.82, "nearest_neighbours": [{"element": "O", "count": 6, "mean_charge": -1.25, "in_the_perfect_crystal": -1.3}]}, "+3": {"guest": 1.78, "nearest_neighbours": [{"element": "O", "count": 3, "mean_charge": -1.28, "in_the_perfect_crystal": -1.3}]}, "+1": {"guest": 0.92, "nearest_neighbours": [{"element": "O", "count": 2, "mean_charge": -1.27, "in_the_perfect_crystal": -1.3}]}}}, "second_code": {"method": "Our DFT code repeated the stable states in r²SCAN as single points on VASP's structures and spins, with its own PAW files and its own energies of the elements. It then searched each for a lower electronic state, with the spin free and the atoms held. The structures, the band edges, any change in a larger supercell and any hydrogen-like estimate are taken from the first calculation, so those aren't checked.", "levels_above_valence_band": {"(+5/+3)": {"VASP_eV": 1.59, "dft_eV": 1.63, "difference_as_percent_of_the_gap": 1.3}, "(+3/+1)": {"VASP_eV": 2.77, "dft_eV": 2.82}}, "formation_energy_from_the_elements_in_mid_gap": {"dft_eV": 1.46, "difference_as_percent": -13.9}, "search_by_charge": {"+5": "It found no state more than 0.05 eV lower.", "+3": "It found no state more than 0.05 eV lower.", "+1": "It found no state more than 0.05 eV lower."}}, "g0w0": {"method": "Our DFT code ran G₀W₀ from r²SCAN, without spin–orbit coupling, on the host's own cell, with a k-mesh of 3×3×2, and on the defect's closed shells, with the supercell's 112 sites and one k-point. A closed shell's quasiparticle gives the level with the atoms held, and our own code corrects that for the cell's size, taking its charge as a point. VASP's energy of the relaxation that follows is added where an electron leaves, and subtracted where one arrives. A level that takes several electrons at once is the mean of its steps. These levels weren't converged in the cell's size or checked against measurements, and a d or f level can depend strongly on the functional from which G₀W₀ starts.", "host's_gap_eV": 3.85, "levels": {"(+5/+3)": {"r²SCAN's_level_as_percent_of_HSE06's_gap": 49, "G₀W₀'s_level_above_its_valence_band_eV": 1.59, "as_percent_of_its_gap": 41, "steps": [{"from_charge": 5, "to_charge": 4, "G₀W₀'s_level_with_the_atoms_held_eV": 2.81, "r²SCAN's_relaxation_energy_eV": 0.52, "change_in_a_larger_supercell_eV": -0.01}, {"from_charge": 3, "to_charge": 4, "G₀W₀'s_level_with_the_atoms_held_eV": -0.36, "r²SCAN's_relaxation_energy_eV": 1.4, "change_in_a_larger_supercell_eV": -0.14, "doubt": "The guest has a host atom's site at a charge of +4 but not at +3, so this relaxation energy includes that rearrangement."}]}}}}, "HSE06": {"method": {"name": "HSE06 supercell at one k-point, with the atoms relaxed from where r²SCAN left them after a search in PBEsol, and corrected for its size, with r²SCAN's changes of energy in a larger supercell of 280 atoms", "program": "Our DFT code, after the semilocal runs in VASP 6.6.1, with our own scripts for the search, the relaxations and the size correction", "known_error": "As it's run here, against 9 measured levels of interstitials (all in Si or Ge), this method was 0.13 eV off on average, or 12% of the gap (28% at worst), where guessing mid-gap is 26% off. Any that it didn't find in the gap (2) count as at its edge. That missed our pass mark, since it lacked over a fifth of the levels. It gave no value for 1 more. The tests of the method as it's run here weren't blind: the calculation, and our rules for which values count, were refined after results on those cases had been seen, though nothing was fitted to them."}, "values": {"host_band_gap_eV": 3.31, "stable_charges": [5, 3, 1, 0], "transition_levels": [{"charges": "+5/+3", "above_valence_band_eV": 1.7, "below_conduction_band_eV": 1.61}, {"charges": "+3/+1", "above_valence_band_eV": 2.87, "below_conduction_band_eV": 0.45}, {"charges": "+1/0", "rests_on": "a hydrogen-like model with r²SCAN's band mass", "above_valence_band_eV": 3.28, "below_conduction_band_eV": 0.03, "kind": "shallow donor"}]}}, "DD-RSH-CAM": {"method": {"name": "DD-RSH-CAM supercell at one k-point, with the atoms relaxed from where r²SCAN left them after a search in PBEsol, and corrected for its size, with r²SCAN's changes of energy in a larger supercell of 280 atoms", "program": "Our DFT code, after the semilocal runs in VASP 6.6.1, with our own scripts for the search, the relaxations and the size correction", "known_error": "As it's run here, against 9 measured levels of interstitials (all in Si or Ge), this method was 0.23 eV off on average, or 20% of the gap (54% at worst), and mostly too high, where guessing mid-gap is 26% off. Any that it didn't find in the gap (2) count as at its edge. That missed our pass mark, since it lacked over a fifth of the levels. It gave no value for 1 more. The tests of the method as it's run here weren't blind: the calculation, and our rules for which values count, were refined after results on those cases had been seen, though nothing was fitted to them."}, "values": {"host_band_gap_eV": 4.78, "stable_charges": [5, 3, 1, 0], "transition_levels": [{"charges": "+5/+3", "above_valence_band_eV": 2.83, "below_conduction_band_eV": 1.95}, {"charges": "+3/+1", "above_valence_band_eV": 4.0, "below_conduction_band_eV": 0.78}, {"charges": "+1/0", "rests_on": "a hydrogen-like model with r²SCAN's band mass", "above_valence_band_eV": 4.75, "below_conduction_band_eV": 0.03, "kind": "shallow donor"}]}}}, "formation_energy_from_the_elements_in_mid_gap": {"about": "The guest comes from its element at 0 K, and any atom that it replaces returns to its own, so no compound limits their chemical potentials. The Fermi level is in the middle of HSE06's gap, and each method has its own lowest charge there. The elements have r²SCAN's structures and magnetic orders in each method, but for weak moments and moves worth under 0.05 eV, and any change that r²SCAN found in a larger supercell is added in each. Unless it's noted otherwise, the r²SCAN and rev-vdW-DF2 values are VASP's, shifted by our DFT code's difference from it on single points in r²SCAN. The HSE06 value comes from the same code and supercells as its levels, with no dispersion forces. The rev-vdW-DF2 value comes from single points in VASP on r²SCAN's structures and spins, at each charge within 0.5 eV of the lowest in r²SCAN. HSE06's and rev-vdW-DF2's formation energies haven't been checked against measurements. The charge in mid-gap is +3 in r²SCAN, +5 in HSE06, +3 in rev-vdW-DF2. The shift of VASP's values is 0.23 eV downwards.", "r²SCAN": {"program": "VASP, shifted towards our DFT code", "charge": 3, "energy_eV": 1.46}, "HSE06": {"program": "our DFT code", "charge": 5, "energy_eV": 1.47, "by_charge_with_fermi_level_at_valence_band_top_eV": {"+5": -6.81, "+3": -3.41, "+1": 2.32}}, "rev-vdW-DF2": {"program": "VASP, shifted towards our DFT code", "charge": 3, "energy_eV": 1.37}, "agreement": {"on_the_sign": "they agree", "spread_eV": 0.1, "spread_as_percent_of_the_mean_size": 7}}, "explaining_quantities": {"about": "These are for the first supercell, and the charges that came out stable, except those whose energy is only an estimate. Each functional relaxes from the last one's structure, and stops once it's predicted to gain under 8 meV more (16 in r²SCAN, after its first step), so distances may be a few hundredths of an Å off its own minimum, or still the last one's. One k-point can split bonds that should be equal, by as much as 6% for a soft centre in a narrow gap, and so a splitting of that size doesn't show a real distortion. A guest's move off its site may be false too. Orbitals are Kohn–Sham ones at the supercell's one k-point, which misses the band edges, and count from that functional's own valence-band top with no correction for the cell's charge, so they aren't transition levels. The nearest atoms needn't all be bonded.", "host_band_edges_on_r²SCAN's_structure_with_the_mean_potentials_aligned": {"r²SCAN": {"valence_band_top_eV": 0.0, "conduction_band_bottom_eV": 2.01}, "HSE06": {"valence_band_top_eV": -0.96, "conduction_band_bottom_eV": 2.31}}, "host_static_permittivity_in_r²SCAN_principal_values": [10.9, 10.9, 10.9], "r²SCAN": {"moments_and_shares": "within VASP's atomic spheres", "by_charge": {"+5": {"nearest_atoms_Å": {"O": [1.83, 1.84, 1.85, 1.87, 1.89, 1.91]}, "largest_move_of_a_host_atom_Å": 2.96, "the_cell's_moment_μB": 0, "highest_filled_orbital": {"eV": 0.02, "percent_on_the_guest": 0}, "lowest_empty_orbital": {"eV": 2.35, "percent_on_the_guest": 5}}, "+3": {"nearest_atoms_Å": {"O": [1.75, 1.88, 1.88, 2.52]}, "largest_move_of_a_host_atom_Å": 1.16, "the_cell's_moment_μB": 0, "highest_filled_orbital": {"eV": 0.15, "percent_on_the_guest": 13}, "lowest_empty_orbital": {"eV": 2.67, "percent_on_the_guest": 2}}, "+1": {"nearest_atoms_Å": {"O": [1.84, 1.93, 2.48], "Zn": [2.25]}, "largest_move_of_a_host_atom_Å": 1.37, "the_cell's_moment_μB": 0, "highest_filled_orbital": {"eV": 1.79, "percent_on_the_guest": 30}, "lowest_empty_orbital": {"eV": 2.84, "percent_on_the_guest": 2}}}}, "HSE06": {"moments_and_shares": "Hirshfeld's and Voronoi's, in our DFT code", "by_charge": {"+5": {"nearest_atoms_Å": {"O": [1.83, 1.84, 1.84, 1.86, 1.88, 1.91]}, "largest_move_of_a_host_atom_Å": 2.96, "the_cell's_moment_μB": 0, "highest_filled_orbital": {"eV": 0.04, "percent_on_the_guest": 0}, "lowest_empty_orbital": {"eV": 3.69, "percent_on_the_guest": 3}}, "+3": {"nearest_atoms_Å": {"O": [1.75, 1.83, 1.85], "Zn": [2.57]}, "largest_move_of_a_host_atom_Å": 1.1, "the_cell's_moment_μB": 0, "highest_filled_orbital": {"eV": 0.46, "percent_on_the_guest": 21}, "lowest_empty_orbital": {"eV": 3.97, "percent_on_the_guest": 2}}, "+1": {"nearest_atoms_Å": {"O": [1.84, 1.91, 2.52], "Zn": [2.24]}, "largest_move_of_a_host_atom_Å": 1.34, "the_cell's_moment_μB": 0, "highest_filled_orbital": {"eV": 2.27, "percent_on_the_guest": 35}, "lowest_empty_orbital": {"eV": 4.14, "percent_on_the_guest": 1}}}}, "DD-RSH-CAM": {"moments_and_shares": "Hirshfeld's and Voronoi's, in our DFT code", "by_charge": {"+5": {"nearest_atoms_Å": {"O": [1.81, 1.82, 1.82, 1.83, 1.86, 1.89]}, "largest_move_of_a_host_atom_Å": 2.96, "the_cell's_moment_μB": 0, "highest_filled_orbital": {"eV": 0.03, "percent_on_the_guest": 0}, "lowest_empty_orbital": {"eV": 5.21, "percent_on_the_guest": 2}}, "+3": {"nearest_atoms_Å": {"O": [1.72, 1.79, 1.8], "Zn": [2.59]}, "largest_move_of_a_host_atom_Å": 1.07, "the_cell's_moment_μB": 0, "highest_filled_orbital": {"eV": 0.9, "percent_on_the_guest": 28}, "lowest_empty_orbital": {"eV": 5.46, "percent_on_the_guest": 1}}, "+1": {"nearest_atoms_Å": {"O": [1.81, 1.87, 2.6], "Zn": [2.25]}, "largest_move_of_a_host_atom_Å": 1.32, "the_cell's_moment_μB": 0, "highest_filled_orbital": {"eV": 2.94, "percent_on_the_guest": 39}, "lowest_empty_orbital": {"eV": 5.63, "percent_on_the_guest": 1}}}}}, "structure": {"host": {"relaxed_in": "r²SCAN", "relaxed_by": "our DFT code", "cell": {"a": 6.133, "c": 8.615}, "sites": [["Zn", "4a", 0, 0.225, 0], ["Zn", "4c", 0.2538, 0.2538, 0.375], ["Sn", "4b", 0.5, 0.2339, 0], ["O", "8d", 0.0103, 0.2554, 0.7561], ["O", "8d", 0.2574, 0.4776, 0.9901]], "starting_structure": "a calculated one from the Alexandria database"}, "defect_in_r²SCAN": {"supercell_vectors_Å": [[6.133, 6.133, -8.615], [6.133, -6.133, -8.615], [-6.133, 6.133, -8.615]], "the_16_nearest_atoms_from_the_guest_by_charge_Å": {"+5": [["O", -1.36, -1.23, -0.06], ["O", 1.33, -1.28, -0.02], ["O", -0.03, 0.04, 1.84], ["O", -0.01, 0.03, -1.87], ["O", 1.35, 1.32, -0.07], ["O", -1.37, 1.33, 0.05], ["Zn", -1.45, -1.57, 2.18], ["Sn", -1.46, 1.58, 2.19], ["Zn", 1.48, -1.53, -2.22], ["Zn", -1.51, -1.83, -1.96], ["Sn", 1.42, 1.58, -2.23], ["Sn", 3.08, -0.07, -0.03], ["Sn", -3.13, -0.03, 0.02], ["O", 2.85, 0.06, -2.07], ["O", -2.88, 0.05, 2.04], ["Zn", 1.62, 0.03, 3.23]], "+3": [["O", 1.29, 1.17, 0.18], ["O", -0.43, -0.18, 1.82], ["O", 0.97, -1.61, -0.01], ["O", -0.6, -0.34, -2.43], ["Zn", -0.79, -2.18, 1.09], ["O", -2.25, 1.35, 0.04], ["Zn", -1.47, 1.32, -1.79], ["Zn", 2.85, -0.24, 0.01], ["O", -2.2, -1.86, -0.18], ["Zn", 1.24, 1.2, 2.36], ["Zn", 1.08, -1.65, -2.32], ["Sn", -2.05, 1.22, 2.13], ["O", 2.6, -0.33, -2.07], ["O", 2.69, -0.19, 2.09], ["O", -0.49, 2.6, 2.21], ["Sn", -2.06, -1.76, -2.28]], "+1": [["O", 1.54, 0.82, 0.6], ["O", -0.01, -0.94, -1.69], ["Zn", -1.31, 1.44, -1.14], ["O", -2.11, 0.99, 0.84], ["Zn", -0.17, -2.11, 1.65], ["O", 1.52, -2.26, 0.54], ["O", -1.87, -2.23, 0.47], ["O", -0.25, -0.52, 2.9], ["Zn", 2.91, -0.72, 0.61], ["Zn", 1.51, -2.22, -1.62], ["Sn", -1.7, -2.15, -1.6], ["Zn", 1.36, 0.73, 2.8], ["O", -0.19, 2.88, -1.76], ["O", 2.96, -0.71, -1.52], ["Sn", -1.78, 0.84, 2.84], ["O", -3.1, -0.65, -1.53]]}}}, "notes": {"on all the methods": ["Charges from +5 to −3 were calculated, in a supercell of 112 atoms whose images lie 12.2 Å apart. There, at one mean-value k-point, away from Γ, VASP relaxed 129 defect structures with PBEsol, and then, with r²SCAN, the best at each charge that the defect held. A relaxation stops, often at its first step in the second functional, once it is predicted to gain under 4 meV more in the first or 8 meV in the second (16 after its first step), and that gain is counted. One that runs out of steps may have up to 50 meV left. The size correction (after Kumagai and Oba) uses a static permittivity of 10.9. Of the structures in PBEsol, 60 began from random places, at charges of +5, +4, +3, +2 and +1, and six of these came to no usable end. Where PBEsol left other forms near the best there, the lowest few were relaxed in r²SCAN too. Last, eight in PBEsol began from the best structure of a nearby charge. That stage, with its finds carried to nearby charges, lowered the first supercell's own state by 1.35 eV at +5 and 0.81 eV at +4. Since the first supercell's size can decide between close structures, one more of them, at a charge of +3, was relaxed in r²SCAN in a larger one too. No clearly lower state came of that.", "Only its likeliest places and some random ones were calculated, so a lower one may have been missed.", "A guest that takes a host atom's site, and leaves that atom between the others, can count as this defect too, but the search often misses such forms. The values aren't compared with those of the two as separate defects, which may cost less.", "At a charge of +5 it has in effect taken one Zn's site in the first supercell, so the atom without a site is the host's.", "Only the nearest neighbours are listed, so longer bonds may be left out.", "Every value leaves out spin–orbit coupling, which in r²SCAN hardly changes the host's gap.", "The host was relaxed with its symmetry kept. On a coarser k-mesh that both codes took, VASP's gap with the supercell's PAW files differs from our DFT code's in HSE06 by −0.052 eV (−1.6%), and in DD-RSH-CAM by −0.070 eV (−1.5%). The conduction-band bottom is set by our DFT code's gap, so depths below it from VASP's cells would change by as much against VASP's own.", "DD-RSH-CAM's share of exact exchange comes from the electronic permittivity in r²SCAN, and wasn't made self-consistent. Fitted to the screening in the random-phase approximation on r²SCAN's bands, its inverse range is 1.46 Å⁻¹.", "The search can still miss a lower structure. In 91 settled defects of a random sample, twelve further random starting structures at each charge that they held lowered the least energy at some Fermi level by over 0.1 eV in 11, in r²SCAN's first supercell. The median of those falls was 0.4 eV (17% of the gap), and the largest 1.9 eV. Counting unstable charges too, 27 of 424 states fell by over 0.1 eV. This record's values include no such further random structures.", "To scale any error here, 0.1 eV is 3.1% of this crystal's gap in HSE06. The tests and other runs of ours that the methods' notes cite mostly used earlier builds of the programs."], "on r²SCAN": ["Aligned by the mean electrostatic potential, HSE06's valence-band top lies 0.96 eV below r²SCAN's, and its conduction-band bottom 0.30 eV above r²SCAN's, whose gap is 2.01 eV with the supercell's settings. Unless it is said below, a deep level stays put while those edges move, so its depth changes by that edge's shift.", "With r²SCAN, VASP also relaxed the states that are stable or nearly so in a larger supercell, of 280 atoms whose images lie 16.2 Å apart, and corrected them likewise. That changed their energies by +0.18 eV at +5, +0.17 eV at +4, +0.03 eV at +3, +0.06 eV at +2 and −0.04 eV at +1. The results include those changes, while the structures and the relaxation that follows a capture are the first cell's. Any other charge takes the change of the nearest one that was repeated. Counting from the valence-band top, the first cell alone gave (+5/+3) at 1.66 eV; (+3/+1) at 2.81 eV; (+1/0) shallow, about 0.028 eV from the conduction-band bottom by a hydrogen-like model.", "The level (+5/+3) takes more than one electron at once (negative U), and there the charge +4 lies 0.35 eV higher. The level (+3/+1) takes more than one electron at once (negative U), and there the charge +2 lies 0.20 eV higher. The level (+1/0) is shallow: no deeper state of its electron was found by a search that began in PBEsol, and a hydrogen-like model with a calculated band mass of 0.25 free-electron masses binds it by roughly 0.028 eV.", "At a charge of +1, it has 2 O at 1.84 to 1.93 Å, and one Zn atom has moved 1.4 Å away from it. At a charge of +3, it has 3 O at 1.75 to 1.88 Å, and one Zn atom has moved 1.2 Å away from it. At a charge of +5, it has 6 O at 1.83 to 1.91 Å, and one Zn atom has moved 3.0 Å away from it.", "At a charge of +4 the defect can capture a hole from the valence-band top, which frees 1.94 eV. The atoms then move, by 2.5 amu^½ Å in mass-weighted distance, and give 1.46 eV to phonons, so the emission peaks at 0.48 eV. Of that relaxation, 0.36 eV is the correction for the cell's size, mostly for the ions' polarisation beyond it. The motion and its forces are only those within the cell. By the forces that set off that motion, the phonons' mean energy is 56 meV, and so the Huang–Rhys factor is 26. That makes the band 0.68 eV wide at half its height in the cold, and 0.76 eV at 300 K. The two states' parabolas cross 0.04 eV up, which is the classical barrier to capture without light. Any error in HSE06's gap passes into these energies. This capture is at the level (+5/+4), 1.94 eV above the valence-band top and 1.33 eV below the conduction-band bottom. That isn't among the levels above, since the state at a charge of +4 misses being stable by 0.35 eV where it comes nearest. In that state, with one unpaired electron and 51% of the atoms' spin on one As and two O, it has 6 O at 1.88 to 2.15 Å, and one Zn atom has moved 3.0 Å away from it. Stiff modes rule the phonons' mean energy, so the Huang–Rhys factor is a lower bound. By these energies so much of what the capture frees goes to phonons that it would hardly give light, so its peak and width are only for information. The hole is taken from its band's edge, though by this method it first traps itself in this crystal, by 0.42 eV, which would lower the zero-phonon line by as much. In our tests of an earlier version of this method in GaN, emission peaks were 0.15 to 0.9 eV too low, or 4 to 26% of its gap.", "At a charge of +5 the correction for the cell's size is 4.1 eV. It takes the charge as a point, and hasn't been tested here at so high a charge, so what rests on that state is less sure than usual.", "With the Fermi level less than 1.32 eV above the valence-band top its energy is below zero, so it would form until it had pushed the Fermi level back.", "The size correction reaches 4.1 eV in the first supercell, so the energy at a charge of +5, +4 and +3 is less sure. HSE06 often makes so wide a gap too narrow, by a few tenths of an eV or, in the widest, by over 2 eV, so levels may lie further from one edge or both than is given, and one just inside the true gap may be missed. The edges' error also passes into the formation energies of charged states, and of those with a shallow or localised carrier.", "The chemical potentials rest on energies at 0 K in r²SCAN, by our DFT code, of the elements, the host and any competing phases, each relaxed within its symmetry and searched for lower magnetic states in small cells. Those phases were picked from lists of known and predicted crystals by earlier calculations and learned potentials' estimates, so one may have been missed. Unmeasured cells that seem to be only the host with a little of the guest weren't counted."], "on HSE06": ["Our DFT code then relaxed the perfect cell and six of the defect's structures in HSE06, on the same lattice. The perfect cell's atoms moved by up to 0.02 Å, which gained 0.13 eV, and the defect's structures were given the same moves beforehand. The valence-band top and the gap of 3.31 eV are HSE06's by our DFT code for the crystal's own cell, whose atoms were relaxed likewise, but on a k-mesh and with its symmetry kept. That widened the gap by 0.04 eV.", "At each structure's end our DFT code searched for a lower electronic state, with the net spin free. The atoms were held in that search, so it can miss a state that is lower only once they have moved. For the states that count it found none more than 0.03 eV lower.", "With r²SCAN, VASP also relaxed the states that are stable or nearly so in a larger supercell, of 280 atoms whose images lie 16.2 Å apart, and corrected them likewise. That changed their energies by +0.18 eV at +5, +0.17 eV at +4, +0.03 eV at +3, +0.06 eV at +2 and −0.04 eV at +1. HSE06 wasn't run in that cell, and its energies at those charges are given the same changes. Any other charge takes the change of the nearest one that was repeated.", "As the Fermi level rises through the gap, the defect's charge goes from +5 to +3, then +1, then 0. (+5/+3) lies 1.70 eV above the valence-band top and 1.61 eV below the conduction-band bottom. It takes more than one electron at once (negative U), and there the charge +4 lies 0.53 eV higher. (+3/+1) lies 2.87 eV above the valence-band top and 0.45 eV below the conduction-band bottom. It takes more than one electron at once (negative U), and there the charge +2 lies 0.33 eV higher. (+1/0) is shallow: no deeper state of its electron was found, and a hydrogen-like model with a calculated band mass of 0.25 free-electron masses binds it by roughly 0.028 eV. No negative state was found to be stable in the gap.", "Counting from the valence-band top, the study from r²SCAN's energies, in HSE06's gap of 3.27 eV on r²SCAN's structure, has (+5/+3) at 1.59 eV; (+3/+1) at 2.77 eV; (+1/0) shallow, about 0.028 eV from the conduction-band bottom by a hydrogen-like model.", "At a charge of +1, it has 2 O at 1.84 to 1.91 Å and 1 Zn at 2.24 Å, and one Zn atom has moved 1.3 Å away from it. At a charge of +3, it has 3 O at 1.75 to 1.85 Å, and one Zn atom has moved 1.1 Å away from it. At a charge of +5, it has 6 O at 1.83 to 1.91 Å, and one Zn atom has moved 3.0 Å away from it.", "In HSE06 some of the charge is in a band at a charge of 0, so that state is left out.", "The defect's own relaxation in HSE06 gained 0.04 eV at +5, 0.04 eV at +4, 0.06 eV at +3, 0.05 eV at +2 and 0.04 eV at +1.", "The following capture's numbers are only for information, and aren't settled, since one of its two states isn't counted as stable. At a charge of +1 the defect can capture a hole from the valence-band top, which frees 2.53 eV. Of that relaxation, 0.28 eV is the correction for the cell's size, mostly for the ions' polarisation beyond it. The motion and its forces are only those within the cell. By the forces that set off that motion, the phonons' mean energy is 60 meV, and so the Huang–Rhys factor is 18. That makes the band 0.60 eV wide at half its height in the cold, and 0.66 eV at 300 K. The two states' parabolas cross 0.48 eV up, which is the classical barrier to capture without light. Any error in HSE06's gap passes into these energies. This capture is at the level (+2/+1), 2.53 eV above the valence-band top and 0.78 eV below the conduction-band bottom. That isn't among the levels above, since the state at a charge of +2 misses being stable by 0.33 eV where it comes nearest. In that state, with one unpaired electron and 45% of the atoms' spin on one As, it has 2 O at 1.76 to 1.88 Å, and one Zn atom has moved 1.5 Å away from it.", "At a charge of +5 the correction for the cell's size is 3.2 eV. It takes the charge as a point, and hasn't been tested here at so high a charge, so what rests on that state is less sure than usual.", "These further numbers aren't settled. A state at a charge of 0 isn't counted, since some of the charge is in a band. If it is counted, then by HSE06's own states, at +5, +4, +3, +2, +1 and 0, (+1/0) lies 0.60 eV inside the conduction band. The energy of so spread an electron depends on the cell. At its one k-point, the perfect crystal's lowest empty level lies 0.71 eV above the conduction-band bottom, and the electron gains up to 0.10 eV by exchange with itself.", "A shallow level's depth isn't the hybrid's own, since the model takes the mass and permittivity that the study in r²SCAN used. HSE06 often makes so wide a gap too narrow, by a few tenths of an eV or, in the widest, by over 2 eV, so levels may lie further from one edge or both than is given, and one just inside the true gap may be missed."], "on DD-RSH-CAM": ["Our DFT code then relaxed the perfect cell and six of the defect's structures in DD-RSH-CAM, on the same lattice. The perfect cell's atoms moved by up to 0.04 Å, which gained 0.55 eV, and the defect's structures were given the same moves beforehand. The valence-band top and the gap of 4.78 eV are DD-RSH-CAM's by our DFT code for the crystal's own cell, whose atoms were relaxed likewise, but on a k-mesh and with its symmetry kept. That widened the gap by 0.08 eV. DD-RSH-CAM's share of exact exchange falls from 100% at short range to 24% at long range, which is the inverse of the crystal's electronic permittivity, and is half way between at 0.3 Å.", "At each structure's end our DFT code searched for a lower electronic state, with the net spin free. The atoms were held in that search, so it can miss a state that is lower only once they have moved. For the states that count it found none more than 0.03 eV lower.", "With r²SCAN, VASP also relaxed the states that are stable or nearly so in a larger supercell, of 280 atoms whose images lie 16.2 Å apart, and corrected them likewise. That changed their energies by +0.18 eV at +5, +0.17 eV at +4, +0.03 eV at +3, +0.06 eV at +2 and −0.04 eV at +1. DD-RSH-CAM wasn't run in that cell, and its energies at those charges are given the same changes. Any other charge takes the change of the nearest one that was repeated.", "As the Fermi level rises through the gap, the defect's charge goes from +5 to +3, then +1, then 0. (+5/+3) lies 2.83 eV above the valence-band top and 1.95 eV below the conduction-band bottom. It takes more than one electron at once (negative U), and there the charge +4 lies 0.71 eV higher. (+3/+1) lies 4.00 eV above the valence-band top and 0.78 eV below the conduction-band bottom. It takes more than one electron at once (negative U), and there the charge +2 lies 0.42 eV higher. (+1/0) is shallow: no deeper state of its electron was found, and a hydrogen-like model with a calculated band mass of 0.25 free-electron masses binds it by roughly 0.028 eV. No negative state was found to be stable in the gap.", "Counting from the valence-band top, the study from r²SCAN's energies, in HSE06's gap of 3.3 eV, has (+5/+3) at 1.59 eV; (+3/+1) at 2.77 eV; (+1/0) shallow, about 0.028 eV from the conduction-band bottom by a hydrogen-like model. That puts (+5/+3) 1.68 eV and (+3/+1) 0.50 eV below HSE06's conduction-band bottom.", "At a charge of +1, it has 2 O at 1.81 to 1.87 Å, and one Zn atom has moved 1.3 Å away from it. At a charge of +3, it has 3 O at 1.72 to 1.80 Å, and one Zn atom has moved 1.1 Å away from it. At a charge of +5, it has 6 O at 1.81 to 1.89 Å, and one Zn atom has moved 3.0 Å away from it.", "In DD-RSH-CAM some of the charge is in a band at a charge of 0, so that state is left out.", "The defect's own relaxation in DD-RSH-CAM gained 0.13 eV at +5, 0.15 eV at +4, 0.22 eV at +3, 0.14 eV at +2 and 0.12 eV at +1.", "The following capture's numbers are only for information, and aren't settled, since one of its two states isn't counted as stable. At a charge of +1 the defect can capture a hole from the valence-band top, which frees 3.57 eV. Of that relaxation, 0.29 eV is the correction for the cell's size, mostly for the ions' polarisation beyond it. The motion and its forces are only those within the cell. By the forces that set off that motion, the phonons' mean energy is 63 meV, and so the Huang–Rhys factor is 17. That makes the band 0.61 eV wide at half its height in the cold, and 0.66 eV at 300 K. The two states' parabolas cross 1.5 eV up, which is the classical barrier to capture without light. Any error in DD-RSH-CAM's gap passes into these energies. This capture is at the level (+2/+1), 3.57 eV above the valence-band top and 1.21 eV below the conduction-band bottom. That isn't among the levels above, since the state at a charge of +2 misses being stable by 0.42 eV where it comes nearest. In that state, with one unpaired electron and 47% of the atoms' spin on one As, it has 2 O at 1.74 to 1.85 Å, and one Zn atom has moved 1.5 Å away from it.", "At a charge of +5 the correction for the cell's size is 3.2 eV. It takes the charge as a point, and hasn't been tested here at so high a charge, so what rests on that state is less sure than usual.", "These further numbers aren't settled. A state at a charge of 0 isn't counted, since some of the charge is in a band. If it is counted, then by DD-RSH-CAM's own states, at +5, +4, +3, +2, +1 and 0, (+1/0) lies 0.33 eV inside the conduction band. The energy of so spread an electron depends on the cell. At its one k-point, the perfect crystal's lowest empty level lies 0.74 eV above the conduction-band bottom, and the electron gains up to 0.40 eV by exchange with itself.", "A shallow level's depth isn't the hybrid's own, since the model takes the mass and permittivity that the study in r²SCAN used. In our tests on oxides of Zn, Cd or main-group metals, DD-RSH-CAM's gap was usually wider than the measured one, in nine of them by 0.7 eV on average. So this gap may be too wide, and levels may lie nearer one edge or both than is given."]}, "run_times": ["HSE06 single point, with a search for lower states, in our DFT code (112 atoms): 18 s on one H100.", "HSE06 relaxation, with a search for lower states, in our DFT code (112 atoms): 21 s on one H200.", "HSE06 band edges of the host in our DFT code (28 atoms): 30 s on 16 vCPUs (AMD EPYC).", "HSE06 relaxation of the host's own cell in our DFT code (28 atoms): 87 s on 8 vCPUs (AMD EPYC).", "HSE06 band edges of the host in our DFT code (28 atoms): 61 s on 8 vCPUs (AMD EPYC).", "HSE06 relaxation, with a search for lower states, in our DFT code, 6 runs (113 atoms): 610 to 2,073 s each on 16 vCPUs (AMD EPYC, Intel Xeon).", "DD-RSH-CAM single point, with a search for lower states, in our DFT code, 2 runs (112 to 113 atoms): 419 to 1,439 s each on 16 vCPUs (AMD EPYC, Intel Xeon).", "DD-RSH-CAM relaxation, with a search for lower states, in our DFT code, 7 runs (112 to 113 atoms): 544 to 3,595 s each on 16 vCPUs (AMD EPYC, Intel Xeon).", "DD-RSH-CAM band edges of the host in our DFT code (28 atoms): 41 s on 16 vCPUs (AMD EPYC).", "DD-RSH-CAM relaxation of the host's own cell in our DFT code (28 atoms): 169 s on 8 vCPUs (Intel Xeon).", "DD-RSH-CAM band edges of the host in our DFT code (28 atoms): 123 s on 8 vCPUs (AMD EPYC).", "HSE06 single point, with a search for lower states, in our DFT code (113 atoms): 798 s on 16 vCPUs (Intel Xeon).", "HSE06 single point of a reference in our DFT code (2 atoms): 57 s on 8 vCPUs (AMD EPYC).", "r²SCAN single point, with a search for lower states, in our DFT code, 4 runs (112 to 113 atoms): 43 to 125 s each on 16 vCPUs (AMD EPYC, Intel Xeon).", "r²SCAN single point of a reference in our DFT code (2 atoms): 6 s on 8 vCPUs (AMD EPYC).", "G₀W₀ of the host in our DFT code (28 atoms): 31 s on 16 vCPUs (AMD EPYC).", "G₀W₀ of a doped supercell in our DFT code, 2 runs (113 atoms): 105 to 286 s each on 16 vCPUs (AMD EPYC, Intel Xeon)."]}